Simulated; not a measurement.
{"formula": "In2NpI4Br2", "space_group": "C2/m", "property": "magnetic ordering temperature, exchange couplings and magnons", "method": {"name": "r²SCAN+U (U = 1 eV on Np) fit to collinear orders' energies, with a classical Monte Carlo", "program": "The DFT code and UppASD 6.0.2", "known_error": "Our tests had too few crystals with such spins to give its error."}, "notes": ["These values belong to the calculated collinear order, which may well not be the real one, and another order would have others.", "The couplings are from the energies of collinear orders, with the relaxed crystal held. 12 runs were made, in cells of up to 36 atoms. The k-meshes have 8 to 18 points.", "The Curie–Weiss temperature is much rougher than an ordering temperature, and can have the wrong sign where couplings compete.", "With the same couplings, quantum spins S would have mean-field and Curie–Weiss temperatures (S + 1)/S times as large as these classical ones.", "With a U the couplings and magnons may still be too strong. Classical spins order too low, which can hide that in the temperature.", "The remaining notes are on the crystal's structure and ground state.", "The ground state's moments on neptunium are the spins alone, without the orbital moments that spin–orbit coupling brings. The real moments on neptunium, and their order, may be quite different, or they may vanish.", "r²SCAN+U can choose the wrong magnetic order, or give one to a crystal that really has none."], "caution": "Some of these results are doubtful; see the notes after them.", "structure": {"cell": {"a": 13.717, "b": 8.334, "c": 7.032, "beta": 104.17}, "sites": [["In", "4i", 0.286, 0, 0.7835], ["Np", "2a", 0, 0, 0], ["I", "8j", 0.0994, 0.2513, 0.8017], ["Br", "4i", 0.1659, 0, 0.3102]], "relaxed_in": "r²SCAN+U (U = 1 eV on Np)", "starting_structure": "a calculated one from the Alexandria database"}, "values": {"neel_temperature_K": null}, "ground_state": {"method": "r²SCAN+U", "program": "dft", "energy_above_hull_meV_per_atom": 144, "magnetic_order": "antiferromagnetic", "kind_of_order_is_decided_in_this_method": false}, "notes_on_the_results": {"notes": ["The fit is too poor for any of the figures below to be given as a value. Such a misfit comes from couplings of more than two spins, from orbitals that are filled differently in different orders, or from longer couplings than could be fitted.", "They are fitted to E = −Σ J e·e over pairs of unit vectors, so a positive J favours parallel spins. There are 3 couplings, out to 8.3 Å, which take in those of longer bonds. Of the couplings, 1 is too small to tell from none, and taken as none. The fit misses the energies by 0.06 meV per spin, where those energies span 0.55 meV per spin. The spins are Np 3.0 μB, by the orders' net moments. Spin–orbit coupling is left out, and the functional describes the f moments of Np badly, so what follows may be far from the truth.", "The chief couplings in meV, each with the first atom's number of such neighbours and how their spins lie: Np–Np −0.06 (2 at 7.03 Å, parallel), −0.18 (2 at 8.33 Å, opposed).", "All of one atom's couplings add up to: Np +0.23 meV. In such a sum each counts as positive where it favours this order. In the model, parallel spins lie 0.36 meV per spin above this order, with the structure held.", "Cooled in UppASD, the model ends in a spiral or canted state, 0.13 meV per spin below this order. That gain is 52.6% of the cooled state's energy. In that state the Np–Np pairs at 7.03 Å that are parallel in this order have a mean cosine of −1.00.", "In a classical Monte Carlo (UppASD) the cooled state orders at 0.71 K, against 1.9 K in mean field. That state isn't the collinear order that was calculated. In one direction its order has next to no stiffness, since its layers or chains are hardly coupled or since couplings cancel, and a lone layer or chain of such spins never quite orders. So the Monte Carlo's figure is only an estimate: the temperature at which the order spreads across the finite sample that was simulated, or across one of its layers. Whether and where the real crystal orders would depend on its anisotropy and on quantum fluctuations, which are left out. The Curie–Weiss temperature is −1.9 K for these classical spins.", "The remaining notes are on the crystal's structure and ground state.", "The magnetic order is undecided, since the lowest states are too close to rank with confidence. The spins lie 7.0 Å or more apart and hardly couple, so they would be paramagnetic at all but the lowest temperatures.", "The gap depends on the order: in r²SCAN+U and on the same k-points, another state, with a net moment of 3.0 μB per formula unit, has a gap that is 0.08 eV narrower."]}, "run_times": {"this_property": ["r²SCAN+U single point, 12 runs (spin-polarised): from 34 s (18 atoms, 12 k-points) to 2.9 min (36 atoms, 8 k-points) on 16 vCPUs (Intel Xeon), summing to 15 min.", "UppASD, classical Heisenberg Monte Carlo temperature scan with the model's ground state (2 spins and 4 couplings per cell, supercells of some thousands of spins): 36 s on 16 vCPUs (AMD EPYC).", "Together these used 4.1 vCPU-hours."]}}